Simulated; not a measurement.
{"property": "XPS core-level shifts at a defect", "host": "β-Ga₂O₃", "formula": "Ga2O3", "space_group": "C2/m", "defect": "C on a site of O next to Zr on a site of Ga", "symbol": "C_O–Zr_Ga(-1)", "charge": -1, "series": ["Core-level shifts of Zr in β-Ga₂O₃", "Core-level shifts of C in β-Ga₂O₃", "Core-level shifts of the host's atoms around a guest on a site of O next to Zr on a site of Ga in β-Ga₂O₃"], "method": "Every value is calculated by DFT, and not measured, in the plane-wave PAW program VASP 6.6.1. The cell has 170 sites, on a lattice from r²SCAN in our DFT code, with one mean-value k-point, a cutoff of 410 eV, a finer grid for the density than usual and the PAW files C, Ga_d_GW, O and Zr_sv. The start is the lowest state of this charge in an earlier search of many sites, shapes and spins, in r²SCAN and HSE06. Its relaxation is in the meta-GGA r²SCAN, as a closed shell. That state's bonds, charges and core levels are used to choose at most three atoms, within 5.5 Å of the defect. On that structure, r²SCAN, the screened hybrid HSE06 and the GGA PBEsol give each one's binding energy as the difference of two total energies (ΔSCF), without and with a whole core hole. Its electron leaves the cell, the valence electrons relax, and the atoms and the other core electrons are held. The hole has no spin, and there is no spin–orbit coupling. Such an energy holds a constant of the PAW file, so only its shift is given, from a reference in the same supercell. Our own code aligns each cell with the perfect one by its far atoms' core levels, and takes out the potential of a charged defect's images, as Kumagai and Oba's point charges (Phys. Rev. B 89, 195205) in the crystal's calculated static permittivity. Bader charges are from critic2, with the smooth valence density summed in the whole density's basins, so they can differ from all-electron ones. The warm-ups start from neutral atoms' density, which in a charged cell draws a harmless warning from VASP's mixer (BRMIX).", "definitions": "A positive shift is to a higher binding energy. It's that between two peaks of one sample, with one Fermi level, in the limit of few defects. A defect that moves the Fermi level also moves all the peaks together, which isn't counted. A charged defect's own potential is counted, with no screening by free carriers or by a nearby defect of the other sign. The initial-state part is from the Kohn–Sham core level in the ground state, and the screening part is the rest, which is negative where the electrons screen the hole better than at the reference. The final state is the one that an SCF with a closed shell reached, and there are no satellites, widths or intensities. Few atoms lie beside a dilute defect, so a shift doesn't show that its peak could be seen. A small v is a vacancy.", "lab_check": "This method missed its lab check, whose mark was a mean miss of 25%. On 36 shifts of a host's atom with one or two known bonds changed, r²SCAN's mean miss was 0.63 eV, or 56% of the measured shifts' mean size (59% in HSE06 and 52% in PBEsol). Of the 34 that were measured at 0.3 eV or more, it gave 33 the right sign and 1 almost no shift, but it gave the smaller shift of Si–H in silicon the wrong sign. All are lines of O, C, Si, Ge or As, so no metal's line was checked, and none was measured at a lone defect in a bulk crystal. They are of the same bond at a surface, at an interface or in a film, where its strain, screening and charge differ. Our shift was too large in 13 of the 14 where our defect was charged (mostly O–H), and too small in 15 of the 22 where it was neutral. On 6 shifts between two forms of a guest, mostly in heavily doped or implanted samples, r²SCAN's mean miss was 2.55 eV (89%), with every sign right. Most of that miss is from two shifts in SiO₂ between forms of opposite charge, which it made about 2.5 times too large.", "known_error": "In our tests in r²SCAN, a cell about twice as large moved 35 shifts at 16 charged defects by a mean 0.02 eV (1.5% of their mean size) and at most 0.08, and 12 shifts at 6 neutral ones by a mean 0.04 eV (6%) and at most 0.15, at a deep defect in silicon. A cutoff of 600 eV with harder PAW files for the light elements moved 20 shifts by a mean 0.01 eV (0.7%). Like atoms' core levels in the perfect cells differ by up to 0.04 eV, and mostly by under 0.01, so a shift of under 0.1 eV means little. Searching 61 defects again, with three times the random moves, found a lower state at 7 of their 183 stable charges (4%).", "lines": [{"line": "Zr 3d", "atom": "Zr1", "which": "the defect's own Zr", "neighbours_in_r²SCAN": "5 O at 2.02 to 2.30 Å and 1 C at 2.10 Å", "Bader_charge_in_r²SCAN_e": 2.52, "against": "the line of Zr_Ga(+1) in the same crystal", "shift_eV": {"r²SCAN": -2.12, "HSE06": -2.22, "PBEsol": -1.97}, "agreement_between_methods": "The three methods agree on the sign. They span 0.25 eV, or 12% of their mean size.", "parts_in_r²SCAN_eV": {"initial_state": -1.79, "screening": -0.33}, "alignment_and_images_included_in_r²SCAN_eV": -0.59, "reference_sites_in_r²SCAN": [{"neighbours": "6 O at 2.02 to 2.18 Å", "Bader_charge_e": 2.68}]}, {"line": "C 1s", "atom": "C2", "which": "the defect's own C", "neighbours_in_r²SCAN": "3 Ga at 1.86 to 1.98 Å and 1 Zr at 2.10 Å", "Bader_charge_in_r²SCAN_e": -1.65, "against": "the line of C_i(+4) in the same crystal", "note": "With the hole in the reference the lowest empty level lies only 0.03 eV in r²SCAN above the highest filled one, at this k-point, and the far atoms feel only part of the charge that they do of a hole in the perfect crystal (50% in r²SCAN). So some charge may have fallen towards that hole, or another final state may lie close by, and this shift is less sure.", "shift_eV": {"r²SCAN": -11.72, "HSE06": -12.24}, "no_value": {"PBEsol": "Its reference gave no value. With the core hole, the far atoms feel about half of the usual charge or less, by a rough test of ours. So unless a filled defect level is only polarised, the valence band may have given the defect much of an electron, leaving a hole spread over the cell, whose energy this cell can't give."}, "agreement_between_methods": "The two methods agree on the sign. They span 0.52 eV, or 4% of their mean size.", "parts_in_r²SCAN_eV": {"initial_state": -10.49, "screening": -1.23}, "alignment_and_images_included_in_r²SCAN_eV": -1.42, "reference_sites_in_r²SCAN": [{"neighbours": "3 O at 1.29 to 1.30 Å", "Bader_charge_e": 2.3}]}, {"line": "Ga 2p", "atom": "Ga4", "which": "the Ga whose bonds the defect changes most, or one of several such, which is on or near a site of its own, 1.9 Å from the nearest part of the defect", "neighbours_in_r²SCAN": "1 C at 1.93 Å and 5 O at 1.93 to 2.46 Å", "Bader_charge_in_r²SCAN_e": 1.77, "against": "the line of Ga on the same kind of site in the perfect crystal", "shift_eV": {"r²SCAN": -1.06, "HSE06": -1.11, "PBEsol": -0.99}, "shift_from_the_mean_line_of_all_its_sites_eV": {"r²SCAN": -1.1, "HSE06": -1.16, "PBEsol": -1.05}, "agreement_between_methods": "The three methods agree on the sign. They span 0.12 eV, or 11% of their mean size.", "parts_in_r²SCAN_eV": {"initial_state": -0.71, "screening": -0.35}, "alignment_and_images_included_in_r²SCAN_eV": -0.2, "reference_sites_in_r²SCAN": [{"share": 0.5, "neighbours": "4 O at 1.84 to 1.87 Å", "Bader_charge_e": 1.91, "shift_from_the_mean_eV": 0.04}, {"is_this_atom's": true, "share": 0.5, "neighbours": "6 O at 1.94 to 2.08 Å", "Bader_charge_e": 2.0, "shift_from_the_mean_eV": -0.04}]}], "structure_in_r²SCAN": {"shape": "One Zr lies on a 6-fold site of Ga, with 5 O at 2.02 to 2.30 Å and 1 C at 2.10 Å. One C lies on a 4-fold site of O, with 3 Ga at 1.86 to 1.98 Å and 1 Zr at 2.10 Å. Those two atoms are 2.10 Å apart. The site of Ga that holds Zr is of kind 2 of 2, which has 6 O at 1.94 to 2.08 Å in the perfect crystal. The site of O that holds C is of kind 1 of 3, which has 4 Ga at 1.87 to 2.08 Å in the perfect crystal.", "largest_force_eV_per_Å": 0.03, "triplet_above_the_closed_shell_at_this_structure_and_k_point_eV": 2.15, "nearest_and_most_shifted_atoms": {"columns": "atom, x, y and z (Å from the defect's middle), Bader charge (e), and initial-state shift (eV; C 1s, Ga 2p, O 1s and Zr 3d) from its own site in the perfect crystal, or for one of the defect's own atoms from its reference", "rows": ["Zr1 -0.093 -0.725 0.757 +2.52 -1.79", "C2 0.093 0.725 -0.757 -1.65 -10.49", "Ga3 1.459 0.684 -2.022 +1.68 -1.05", "Ga4 -1.648 0.726 -1.581 +1.77 -0.71", "Ga5 -0.015 2.216 0.543 +1.81 -0.73", "O6 -0.515 0.780 2.032 -1.32 -0.45", "O7 1.974 -0.862 1.069 -1.32 -0.24", "O8 -2.053 -1.070 0.053 -1.34 -0.87", "O9 -0.379 -2.536 1.904 -1.33 -0.53", "O10 0.129 -2.459 -0.740 -1.33 -0.47", "O11 -1.987 2.375 -0.011 -1.31 -0.97", "O12 -1.486 -0.922 -2.627 -1.30 -0.48", "O13 -1.499 2.307 -2.676 -1.31 -0.55", "O14 1.923 2.211 1.056 -1.30 -0.50", "O15 2.547 2.206 -1.813 -1.30 -0.55", "O16 2.522 -0.865 -1.801 -1.31 -0.54", "O17 1.057 0.668 -3.846 -1.31 -0.56"]}, "references": {"C_i(+4)": "One C lies between the sites, with 3 O at 1.29 to 1.30 Å. Of the host's other atoms, these have drawn apart: Ga–O from 1.94 to 2.81 Å and Ga–O from 1.94 to 2.80 Å.", "Zr_Ga(+1)": "One Zr lies on a 6-fold site of Ga, with 6 O at 2.02 to 2.18 Å. The site of Ga that holds Zr is of kind 2 of 2, which has 6 O at 1.94 to 2.07 Å in the perfect crystal."}, "primitive_cell_Å": ["0.0000 3.0398 0.0000", "-1.3888 0.0000 5.6410", "6.1283 -1.5199 0.0022"], "supercell_matrix": [[-2, -2, -1], [-4, 1, 0], [1, -1, -2]], "nearest_image_Å": 12.6}, "run_times": ["r²SCAN relaxation in VASP, with core levels and a triplet's single point, 3 runs (170 to 171 atoms): 1,692 to 2,735 s each on 16 vCPUs (AMD EPYC, Intel Xeon).", "r²SCAN relaxation of the perfect cell in VASP, with core levels (170 atoms): 1,010 s on 16 vCPUs (AMD EPYC).", "r²SCAN single point in VASP, and its Bader charges in critic2, 4 runs (170 to 171 atoms): 603 to 638 s each on 16 vCPUs (AMD EPYC).", "r²SCAN single points without a core hole and with each, in VASP, from a semilocal warm-up, 5 runs (170 to 171 atoms): 1,237 to 2,211 s each on 16 vCPUs (AMD EPYC).", "HSE06 single point without a core hole, in VASP, from a semilocal warm-up, 4 runs (170 to 171 atoms): 1,818 to 3,447 s each on 16 vCPUs (AMD EPYC, Intel Xeon).", "HSE06 single point with a core hole, in VASP, from a semilocal warm-up, 10 runs (170 to 171 atoms): 2,048 to 4,410 s each on 16 vCPUs (AMD EPYC, Intel Xeon).", "PBEsol single points without a core hole and with each, in VASP, from a semilocal warm-up, 5 runs (170 to 171 atoms): 679 to 1,019 s each on 16 vCPUs (AMD EPYC, Intel Xeon).", "PBEsol single point without a core hole, in VASP, from a semilocal warm-up (170 atoms): 371 s on 16 vCPUs (AMD EPYC)."]}